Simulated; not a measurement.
{"formula": "CaY2S4", "space_group": "Pnma", "property": "orbital make-up of the electronic states", "method": {"name": "r²SCAN, with Löwdin's projections of the states", "program": "our DFT code", "known_error": "In our tests on 61 crystals, our DFT code and VASP agreed within 0.05 eV on a centre and 1 point on a share nine times in ten, but another choice of orbitals often changes a share by 10 to 60% of itself, and typically moves a centre by 0.1 eV, or by 0.3 for an early metal's d and 0.7 for a metal's p."}, "notes": ["Our DFT code projects the states on free atoms' orbitals, made orthogonal by Löwdin's method, and our own script averages over energy, so counts and shares are approximate.", "A shell's centre is the mean energy of the middle 80% of its filled states, over all its element's atoms, and its marks are the means around their 10% and 90% points. Its count includes its share of the bonds, so a formally empty shell has one too.", "Energies are from the valence-band top, and states are counted down to −17 eV. A shell may have gaps between its marks, so its centre is a mean and needn't be a level. Weight in a distant band can pull a mark far out, and the centre too.", "The shares of the highest filled and the lowest empty state are means over any states that are degenerate with them. Those within 0.3 eV can differ, since a flatter band nearby can outweigh that state.", "The rest of the states lies in shells that aren't named, such as most elements' outer s, or in no orbital, as between the atoms. Most metals' empty p shells aren't projected on, so their neighbours' counts and shares take in part of that weight.", "The empty d shell of Ca is projected on for the shares, and not for the counts.", "The d shells of Ca and Y are wide enough to take in part of the neighbours' states, so their weight in the filled states can be too high.", "The remaining notes are on the crystal's structure and ground state.", "A crystal with this formula and space group has been made, but this one began from another, predicted structure, and needn't have the same arrangement of atoms.", "The gap in r²SCAN is typically 20 to 30% too narrow, by our tests."], "caution": "The crystal's structure or ground state is in some doubt; see the notes after the results.", "values": {"filled_shells": {"Y 4d": {"electrons_per_atom": 1.7, "centre_eV": null, "lower_mark_eV": null, "upper_mark_eV": -1.1}, "S 3p": {"electrons_per_atom": 4.9, "centre_eV": -1.88, "lower_mark_eV": -3.2, "upper_mark_eV": -0.7}}, "shares_within_0.3_eV_of_the_valence_band_top_percent": {"S 3p": 93, "Y 4d": 3, "Ca 3d": 1, "the rest": 2}, "shares_within_0.3_eV_of_the_conduction_band_bottom_percent": {"Y 4d": 63, "Ca 3d": 21, "S 3p": 8, "the rest": 8}, "shares_of_the_highest_filled_state_percent": {"S 3p": 95, "Y 4d": 2, "Ca 3d": 1, "the rest": 2}, "shares_of_the_lowest_empty_state_percent": {"Y 4d": 63, "Ca 3d": 22, "S 3p": 6, "the rest": 9}}, "structure": {"cell": {"a": 11.997, "b": 3.927, "c": 14.092}, "sites": [["Ca", "4c", 0.247, 0.25, 0.1633], ["Y", "4c", 0.0626, 0.25, 0.3861], ["Y", "4c", 0.0887, 0.25, 0.9024], ["S", "4c", 0.092, 0.25, 0.5771], ["S", "4c", 0.2972, 0.25, 0.8176], ["S", "4c", 0.3696, 0.25, 0.5363], ["S", "4c", 0.4624, 0.25, 0.2834]], "relaxed_in": "r²SCAN", "starting_structure": "a calculated one from the Alexandria database"}, "ground_state": {"method": "r²SCAN", "program": "our DFT code", "energy_above_hull_meV_per_atom": 22, "magnetic_order": "none"}, "notes_on_the_results": {"notes": ["Part of Y 4d lies far down, among the s bands, which pull its lower mark down to −11.5 eV, and can pull its centre too, which comes out at −3.28 eV, so neither is given as a value.", "The remaining notes are on the crystal's structure and ground state.", "The crystal lies 22 meV per atom above another structure of this formula, one from the Materials Project in space group Pnma too but with its atoms arranged differently."]}, "run_times": {"this_property": ["Our DFT code, r²SCAN single point with density of states, 2 runs (28 atoms, 63 k-points, 280-point k-mesh for the density of states): 60 to 65 s each on 16 vCPUs (AMD EPYC).", "Of these, the runs added for the analysis of the shells (methods run: r²SCAN) used 17 vCPU-minutes.", "Of these, the runs added for the analysis of the band edges (methods run: r²SCAN) used 16 vCPU-minutes.", "A calculation may also rest on runs that weren't added for it."]}}